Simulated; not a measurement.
{"material": "YCu₂ on AlN(0001)", "family": "contacts to nitride semiconductors", "design": {"semiconductor": "AlN", "face": "(0001)", "contact": "YCu2"}, "name": "YCu₂ on AlN(0001)", "semiconductor": "AlN", "semiconductor_face": "(0001)", "contact": "YCu2", "contact_structure": "relaxed from COD 2310298", "contact_space_group": "Imma", "spin": "none, so any magnetic order is left out", "terminating_element": null, "segregated_element": null, "method": "Periodic cells of alternating semiconductor and contact, each with two interfaces and its own orientation of the contact, which takes the strain. The learned potential PET-MAD chose each cell's endings and arrangement. Our DFT code then relaxed all but the semiconductor's middle in r²SCAN (PAW, 480 eV). A barrier joins r²SCAN's Fermi level to the bulk's HSE06 band edges through the electrostatic potential in that middle, with spin–orbit coupling in the valence edge. It is the named face's, and the interface energy is the mean of that face's and the opposite one's. The interface energy is against the bulk semiconductor and the strained contact, whose strain energy is the learned potential's, at the chemical potentials given, which are in the middle of any range that is left free, and against the pure element for any added atoms. That with no reservoir has each cell at the potentials that favour it least, of those that the two crystals allow. A relaxation has settled once its forces are under 0.12 eV/Å and the next step promises under 0.03 eV, or once they are under 0.35 eV/Å and two steps have gained under 0.03 eV.", "check_against_measurements": {"summary": "This method failed its comparison with measurements on such contacts. Against published electron barriers of 13 contacts on GaN and AlN, it was 1.16 eV off (root mean square), though studies of n-type and p-type layers differ by more than that among themselves. Within one study, the difference between two contacts was 1.00 eV off, which is worse than the 0.42 eV of predicting none. AlGaN₂, BN, most compounds and interface energies are unchecked. That comparison came before the search was made to favour stoichiometric faces, and a rerun of most of its cases was still worse than predicting none. The calculated gaps of GaN and AlN are 3.15 and 5.61 eV, against a measured 3.43 (Liu et al., MRS Proceedings) and 6.02 (Physical Review B 82, 075208, 2010). So these values are this method's, and aren't known to be a real contact's.", "properties": {}}, "notes": ["on this polar face the barrier is rough, as the potential's slope in the semiconductor's middle is followed in a straight line to the face", "every interface is clean and at 0 K; the search lets the outer 3 to 4 Å of each crystal mix, which for a reactive metal can take up most or all of the contact, as that may be only 11 Å thick", "the search is short and can miss the lowest arrangement, and the barriers have no image lowering or band bending", "the k-mesh is shifted to leave out the zone's centre, so states at a band's very edge aren't sampled; a negative barrier means that the Fermi level lies in the band, and its size is rough", "VASP supplied the band edges' small steps from the k-mesh to the true extrema, and the spin–orbit shift", "in choosing the cells, any more or less N than a stoichiometric face has was priced at whichever end of the semiconductor's range of chemical potentials favours it least", "the search could add or remove outer atoms, so the element that meets the contact needn't be the one that usually ends this face"], "electron_barrier_eV": 2.64, "hole_barrier_eV": 2.97, "hse06_band_gap_eV": 5.61, "interface_energy_J_per_m2": 1.34, "interface_energy_with_no_reservoir_J_per_m2": 1.48, "values_are": "means over the cells", "cells_without_a_result": 0, "barrier_standard_error_eV": 0.14, "barrier_standard_error_is": "from the 0.27 eV by which such a contact's cells usually scatter", "chemical_potentials_against_the_elements_eV": {"Al": -1.63, "N": -1.63, "Y": -0.39, "Cu": -0.19}, "cells": [{"contact_face": "(010)", "contact_strains_percent": [-1.6, -3.7], "area_angstrom2": 58.5, "formula": "Al63Cu27N63Y16", "electron_barrier_eV": 2.68, "hole_barrier_eV": 2.93, "interface_energy_J_per_m2": 1.2, "rough_electron_barrier_at_the_opposite_face_eV": 2.38, "k_mesh": [4, 4, 1], "largest_force_eV_per_angstrom": 0.095, "relaxation_settled": true, "thickest_mixed_layer_angstrom": 0.0, "contact_atoms": 43, "contact_atoms_over_3.6_angstrom_from_the_semiconductors": 32, "structure_from_the_learned_potential": {"lattice_angstrom": [[-1.553, 8.069, 0.0], [-6.212, -5.38, 0.0], [-0.402, 4.371, 36.095]], "species": ["Cu", "Cu", "Cu", "Cu", "Cu", "Cu", "Cu", "Cu", "Y", "Y", "Y", "Y", "N", "N", "N", "N", "N", "N", "N", "Al", "Al", "Al", "Al", "Al", "Al", "Al", "N", "N", "N", "N", "N", "N", "N", "Al", "Al", "Al", "Al", "Al", "Al", "Al", "N", "N", "N", "N", "N", "N", "N", "Al", "Al", "Al", "Al", "Al", "Al", "Al", "N", "N", "N", "N", "N", "N", "N", "Al", "Al", "Al", "Al", "Al", "Al", "Al", "N", "N", "N", "N", "N", "N", "N", "Al", "Al", "Al", "Al", "Al", "Al", "Al", "N", "N", "N", "N", "N", "N", "N", "Al", "Al", "Al", "Al", "Al", "Al", "Al", "N", "N", "N", "N", "N", "N", "N", "Al", "Al", "Al", "Al", "Al", "Al", "Al", "N", "N", "N", "N", "N", "N", "N", "Al", "Al", "Al", "Al", "Al", "Al", "Al", "N", "N", "N", "N", "N", "N", "N", "Al", "Al", "Al", "Al", "Al", "Al", "Al", "Cu", "Cu", "Cu", "Y", "Y", "Y", "Y", "Cu", "Cu", "Cu", "Cu", "Cu", "Cu", "Cu", "Cu", "Y", "Y", "Y", "Y", "Cu", "Cu", "Cu", "Cu", "Cu", "Cu", "Cu", "Cu", "Y", "Y", "Y", "Y"], "cartesian_positions_angstrom": [[-4.692, 2.533, -14.394], [-3.123, 0.739, -14.358], [-3.938, 4.792, -14.282], [-3.917, -1.509, -14.189], [-7.008, 2.045, -14.023], [-0.846, 1.195, -13.952], [-1.574, 5.208, -13.946], [-6.224, -1.961, -13.86], [-1.652, -1.074, -12.258], [-5.14, 0.383, -12.248], [-2.636, 3.18, -12.228], [-4.758, -4.072, -12.122], [-4.659, 2.696, -10.504], [-3.102, -0.063, -10.386], [-3.072, 5.426, -10.363], [-0.031, 0.025, -10.37], [-4.676, -2.764, -10.266], [-6.139, 0.006, -10.253], [-1.622, 2.723, -10.255], [-6.236, 1.816, -9.696], [-3.139, 1.731, -9.682], [-4.602, 4.498, -9.688], [-1.514, 4.537, -9.676], [-6.299, -3.57, -9.644], [-4.627, -0.98, -9.639], [-1.536, -0.875, -9.561], [-6.212, 1.813, -7.808], [-3.128, 1.774, -7.801], [-4.638, 4.473, -7.804], [-1.55, 4.499, -7.783], [-4.643, -0.914, -7.765], [-6.23, -3.589, -7.768], [-1.551, -0.892, -7.726], [-6.203, 0.006, -7.185], [-1.57, 2.698, -7.182], [-4.661, 2.688, -7.171], [-4.656, -2.708, -7.174], [-3.099, 5.368, -7.15], [-6.2, -5.37, -7.144], [-3.118, -0.001, -7.138], [-4.656, -2.696, -5.286], [-6.21, 0.003, -5.292], [-3.107, 0.002, -5.266], [-4.659, 2.689, -5.287], [0.004, -0.002, -5.27], [-1.56, 2.69, -5.29], [-3.108, 5.377, -5.274], [-6.214, -3.584, -4.674], [-1.55, 4.482, -4.675], [-4.662, -0.9, -4.674], [-6.209, 1.791, -4.669], [-1.552, -0.898, -4.668], [-3.107, 1.796, -4.668], [-4.66, 4.48, -4.669], [-6.212, -3.586, -2.781], [-1.553, 4.483, -2.781], [-4.659, -0.897, -2.781], [-6.212, 1.793, -2.781], [-1.553, -0.897, -2.781], [-3.106, 1.793, -2.781], [-4.659, 4.483, -2.781], [-4.659, -2.69, -2.193], [-6.212, 0.0, -2.193], [-3.106, 0.0, -2.193], [-4.659, 2.69, -2.193], [0.0, 0.0, -2.193], [-1.553, 2.69, -2.193], [-3.106, 5.38, -2.193], [-4.659, -2.69, -0.294], [-6.212, 0.0, -0.294], [-3.106, 0.0, -0.294], [-4.659, 2.69, -0.294], [0.0, 0.0, -0.294], [-1.553, 2.69, -0.294], [-3.106, 5.38, -0.294], [-6.212, -3.586, 0.294], [-1.553, 4.483, 0.294], [-4.659, -0.897, 0.294], [-6.212, 1.793, 0.294], [-1.553, -0.897, 0.294], [-3.106, 1.793, 0.294], [-4.659, 4.483, 0.294], [-6.212, -3.586, 2.193], [-1.553, 4.483, 2.193], [-4.659, -0.897, 2.193], [-6.212, 1.793, 2.193], [-1.553, -0.897, 2.193], [-3.106, 1.793, 2.193], [-4.659, 4.483, 2.193], [-4.659, -2.69, 2.781], [-6.212, 0.0, 2.781], [-3.106, 0.0, 2.781], [-4.659, 2.69, 2.781], [0.0, 0.0, 2.781], [-1.553, 2.69, 2.781], [-3.106, 5.38, 2.781], [-4.666, -2.69, 4.69], [-6.212, -0.0, 4.688], [-3.108, -0.001, 4.693], [-4.662, 2.689, 4.696], [0.002, 0.006, 4.687], [-1.546, 2.689, 4.688], [-3.102, 5.376, 4.698], [-6.214, -3.587, 5.281], [-1.543, 4.476, 5.267], [-4.665, -0.9, 5.264], [-6.221, 1.79, 5.263], [-1.546, -0.891, 5.252], [-3.098, 1.798, 5.251], [-4.668, 4.487, 5.253], [-3.09, 1.804, 7.16], [-4.672, 4.491, 7.169], [-1.542, -0.885, 7.159], [-6.226, 1.789, 7.182], [-4.669, -0.906, 7.18], [-1.531, 4.474, 7.19], [-6.218, -3.587, 7.214], [-3.097, 5.384, 7.672], [-4.66, 2.684, 7.682], [-3.11, 0.003, 7.69], [-4.67, -2.691, 7.771], [-6.199, 0.006, 7.772], [-0.003, 0.003, 7.777], [-1.554, 2.693, 7.788], [-3.096, 5.389, 9.562], [-4.655, 2.676, 9.574], [-3.118, 0.006, 9.574], [-4.657, -2.722, 9.727], [-6.173, 0.024, 9.725], [-0.031, -0.009, 9.731], [-1.577, 2.714, 9.76], [-4.606, 4.452, 10.132], [-1.619, -0.916, 10.191], [-3.145, 1.747, 10.236], [-1.547, 4.559, 10.262], [-4.615, -0.913, 10.306], [-6.194, 1.847, 10.296], [-6.243, -3.59, 10.401], [-3.184, 5.341, 12.09], [-4.56, 2.79, 12.119], [-3.074, -0.559, 12.343], [-4.458, -3.024, 12.994], [-0.402, -0.296, 13.086], [-1.784, 3.018, 13.034], [-5.604, 0.349, 13.168], [-2.805, 0.996, 14.511], [-3.422, 5.141, 14.523], [-4.451, 2.858, 14.542], [-3.555, -1.18, 14.761], [-6.633, 2.426, 15.48], [-5.896, -1.642, 15.309], [-1.224, 5.557, 15.382], [-0.465, 1.515, 15.299], [-2.316, 3.234, 16.614], [-1.494, -0.772, 16.687], [-4.82, 0.65, 16.711], [-4.021, -3.338, 16.677], [-0.457, 1.517, 18.077], [-1.24, 5.538, 18.117], [-5.863, -1.625, 18.13], [-6.634, 2.417, 18.141], [-3.526, 5.116, 18.795], [-2.751, 1.064, 18.77], [-4.326, 2.856, 18.728], [-3.58, -1.177, 18.849], [-5.316, 0.622, 20.253], [-4.508, -3.504, 20.222], [-1.791, 3.336, 20.187], [-1.001, -0.659, 20.229]]}, "structure_relaxed_in_r2scan": {"lattice_angstrom": [[-1.553, 8.069, 0.0], [-6.212, -5.38, 0.0], [-0.388, 4.372, 36.32]], "species": ["Cu", "Cu", "Cu", "Cu", "Cu", "Cu", "Cu", "Cu", "Y", "Y", "Y", "Y", "N", "N", "N", "N", "N", "N", "N", "Al", "Al", "Al", "Al", "Al", "Al", "Al", "N", "N", "N", "N", "N", "N", "N", "Al", "Al", "Al", "Al", "Al", "Al", "Al", "N", "N", "N", "N", "N", "N", "N", "Al", "Al", "Al", "Al", "Al", "Al", "Al", "N", "N", "N", "N", "N", "N", "N", "Al", "Al", "Al", "Al", "Al", "Al", "Al", "N", "N", "N", "N", "N", "N", "N", "Al", "Al", "Al", "Al", "Al", "Al", "Al", "N", "N", "N", "N", "N", "N", "N", "Al", "Al", "Al", "Al", "Al", "Al", "Al", "N", "N", "N", "N", "N", "N", "N", "Al", "Al", "Al", "Al", "Al", "Al", "Al", "N", "N", "N", "N", "N", "N", "N", "Al", "Al", "Al", "Al", "Al", "Al", "Al", "N", "N", "N", "N", "N", "N", "N", "Al", "Al", "Al", "Al", "Al", "Al", "Al", "Cu", "Cu", "Cu", "Y", "Y", "Y", "Y", "Cu", "Cu", "Cu", "Cu", "Cu", "Cu", "Cu", "Cu", "Y", "Y", "Y", "Y", "Cu", "Cu", "Cu", "Cu", "Cu", "Cu", "Cu", "Cu", "Y", "Y", "Y", "Y"], "cartesian_positions_angstrom": [[-4.7, 2.552, -14.338], [-3.124, 0.756, -14.264], [-3.953, 4.795, -14.228], [-3.908, -1.486, -14.124], [-7.017, 2.06, -14.026], [-0.843, 1.214, -13.955], [-1.575, 5.232, -13.951], [-6.237, -1.95, -13.874], [-1.645, -1.062, -12.232], [-5.217, 0.388, -12.27], [-2.573, 3.145, -12.257], [-4.726, -4.008, -12.155], [-4.659, 2.699, -10.452], [-3.093, -0.06, -10.326], [-3.075, 5.437, -10.307], [-0.035, 0.021, -10.32], [-4.673, -2.767, -10.231], [-6.137, 0.014, -10.223], [-1.623, 2.726, -10.229], [-6.233, 1.827, -9.692], [-3.146, 1.736, -9.68], [-4.6, 4.493, -9.68], [-1.518, 4.541, -9.678], [-6.295, -3.574, -9.65], [-4.623, -0.975, -9.645], [-1.537, -0.872, -9.541], [-6.211, 1.813, -7.782], [-3.128, 1.778, -7.778], [-4.638, 4.474, -7.776], [-1.548, 4.501, -7.765], [-4.644, -0.913, -7.748], [-6.232, -3.586, -7.751], [-1.55, -0.89, -7.696], [-6.201, 0.006, -7.192], [-1.57, 2.7, -7.19], [-4.66, 2.69, -7.172], [-4.658, -2.706, -7.185], [-3.097, 5.369, -7.154], [-6.199, -5.367, -7.15], [-3.119, 0.001, -7.145], [-4.656, -2.696, -5.279], [-6.208, 0.004, -5.282], [-3.107, 0.003, -5.258], [-4.659, 2.69, -5.276], [0.005, 0.001, -5.261], [-1.56, 2.69, -5.282], [-3.107, 5.377, -5.263], [-6.214, -3.582, -4.684], [-1.549, 4.483, -4.684], [-4.661, -0.9, -4.684], [-6.209, 1.792, -4.677], [-1.551, -0.896, -4.678], [-3.107, 1.797, -4.677], [-4.66, 4.481, -4.678], [-6.212, -3.586, -2.781], [-1.553, 4.483, -2.781], [-4.659, -0.897, -2.781], [-6.212, 1.793, -2.781], [-1.553, -0.897, -2.781], [-3.106, 1.793, -2.781], [-4.659, 4.483, -2.781], [-4.659, -2.69, -2.193], [-6.212, 0.0, -2.193], [-3.106, 0.0, -2.193], [-4.659, 2.69, -2.193], [0.0, 0.0, -2.193], [-1.553, 2.69, -2.193], [-3.106, 5.38, -2.193], [-4.659, -2.69, -0.294], [-6.212, 0.0, -0.294], [-3.106, 0.0, -0.294], [-4.659, 2.69, -0.294], [0.0, 0.0, -0.294], [-1.553, 2.69, -0.294], [-3.106, 5.38, -0.294], [-6.212, -3.586, 0.294], [-1.553, 4.483, 0.294], [-4.659, -0.897, 0.294], [-6.212, 1.793, 0.294], [-1.553, -0.897, 0.294], [-3.106, 1.793, 0.294], [-4.659, 4.483, 0.294], [-6.212, -3.586, 2.193], [-1.553, 4.483, 2.193], [-4.659, -0.897, 2.193], [-6.212, 1.793, 2.193], [-1.553, -0.897, 2.193], [-3.106, 1.793, 2.193], [-4.659, 4.483, 2.193], [-4.659, -2.69, 2.781], [-6.212, 0.0, 2.781], [-3.106, 0.0, 2.781], [-4.659, 2.69, 2.781], [0.0, 0.0, 2.781], [-1.553, 2.69, 2.781], [-3.106, 5.38, 2.781], [-4.666, -2.69, 4.678], [-6.211, 0.001, 4.677], [-3.109, -0.002, 4.68], [-4.66, 2.687, 4.683], [0.004, 0.008, 4.677], [-1.546, 2.69, 4.677], [-3.101, 5.378, 4.685], [-6.213, -3.585, 5.292], [-1.541, 4.477, 5.274], [-4.664, -0.901, 5.274], [-6.219, 1.79, 5.272], [-1.546, -0.889, 5.259], [-3.096, 1.796, 5.261], [-4.668, 4.486, 5.257], [-3.091, 1.802, 7.154], [-4.673, 4.49, 7.148], [-1.544, -0.885, 7.147], [-6.226, 1.792, 7.172], [-4.665, -0.906, 7.174], [-1.531, 4.474, 7.176], [-6.216, -3.585, 7.208], [-3.1, 5.382, 7.687], [-4.658, 2.687, 7.704], [-3.107, 0.002, 7.724], [-4.663, -2.692, 7.797], [-6.198, 0.006, 7.789], [-0.007, 0.0, 7.799], [-1.553, 2.694, 7.807], [-3.101, 5.386, 9.546], [-4.654, 2.677, 9.574], [-3.118, 0.005, 9.594], [-4.655, -2.717, 9.729], [-6.184, 0.02, 9.708], [-0.026, -0.011, 9.73], [-1.566, 2.715, 9.757], [-4.6, 4.456, 10.183], [-1.616, -0.931, 10.24], [-3.139, 1.76, 10.266], [-1.564, 4.567, 10.281], [-4.627, -0.906, 10.345], [-6.185, 1.838, 10.308], [-6.233, -3.596, 10.417], [-3.182, 5.325, 12.189], [-4.516, 2.84, 12.199], [-3.048, -0.568, 12.423], [-4.406, -3.032, 13.107], [-0.41, -0.335, 13.172], [-1.762, 3.058, 13.136], [-5.452, 0.451, 13.31], [-2.746, 1.026, 14.668], [-3.423, 5.134, 14.676], [-4.382, 2.882, 14.704], [-3.499, -1.157, 14.864], [-6.584, 2.449, 15.514], [-5.871, -1.613, 15.359], [-1.197, 5.586, 15.381], [-0.39, 1.545, 15.336], [-2.248, 3.235, 16.734], [-1.438, -0.742, 16.789], [-4.839, 0.645, 16.833], [-4.013, -3.298, 16.821], [-0.431, 1.543, 18.236], [-1.224, 5.56, 18.28], [-5.862, -1.62, 18.289], [-6.629, 2.431, 18.268], [-3.508, 5.137, 18.896], [-2.74, 1.079, 18.876], [-4.302, 2.875, 18.824], [-3.56, -1.157, 18.953], [-5.288, 0.633, 20.414], [-4.462, -3.49, 20.38], [-1.816, 3.344, 20.359], [-1.007, -0.622, 20.388]]}}, {"contact_face": "(112)", "contact_strains_percent": [1.8, -0.8], "area_angstrom2": 41.8, "formula": "Al44Cu19N44Y12", "electron_barrier_eV": 2.38, "hole_barrier_eV": 3.23, "interface_energy_J_per_m2": 1.49, "rough_electron_barrier_at_the_opposite_face_eV": 2.33, "k_mesh": [6, 4, 1], "largest_force_eV_per_angstrom": 0.043, "relaxation_settled": true, "thickest_mixed_layer_angstrom": 0.0, "contact_atoms": 31, "contact_atoms_over_3.6_angstrom_from_the_semiconductors": 20, "structure_from_the_learned_potential": {"lattice_angstrom": [[0.0, 5.38, 0.0], [-7.765, -2.69, 0.0], [3.051, 0.692, 36.127]], "species": ["Y", "Cu", "Cu", "Cu", "Cu", "Y", "Y", "Y", "N", "N", "N", "N", "N", "Al", "Al", "Al", "Al", "Al", "N", "N", "N", "N", "N", "Al", "Al", "Al", "Al", "Al", "N", "N", "N", "N", "N", "Al", "Al", "Al", "Al", "Al", "N", "N", "N", "N", "N", "Al", "Al", "Al", "Al", "Al", "N", "N", "N", "N", "N", "Al", "Al", "Al", "Al", "Al", "N", "N", "N", "N", "N", "Al", "Al", "Al", "Al", "Al", "N", "N", "N", "N", "N", "Al", "Al", "Al", "Al", "Al", "N", "N", "N", "N", "N", "Al", "Al", "Al", "Al", "Al", "N", "N", "N", "N", "Al", "Al", "Al", "Al", "Y", "Cu", "Cu", "Cu", "Y", "Y", "Cu", "Cu", "Cu", "Y", "Cu", "Cu", "Y", "Cu", "Cu", "Y", "Cu", "Cu", "Y", "Cu", "Cu", "Y", "Cu"], "cartesian_positions_angstrom": [[-0.569, 2.111, -15.108], [-4.879, -0.544, -14.802], [-3.196, 1.149, -14.164], [-7.835, 1.621, -13.426], [-6.264, -1.759, -13.273], [-3.139, 3.758, -12.606], [-5.344, 1.017, -12.168], [-1.121, 1.046, -11.955], [-3.08, -0.056, -10.507], [-4.668, 2.641, -10.411], [-1.563, 2.635, -10.332], [-6.188, 0.073, -10.243], [-0.038, 0.072, -10.199], [-4.66, -0.938, -9.736], [-3.137, 1.748, -9.71], [-1.552, 4.427, -9.684], [-6.257, 1.868, -9.597], [-7.7, -0.822, -9.563], [-4.647, -0.911, -7.831], [-3.114, 1.769, -7.821], [-1.567, 4.468, -7.797], [-6.21, 1.813, -7.74], [-7.759, -0.873, -7.719], [-3.11, -0.013, -7.18], [-4.647, 2.691, -7.168], [-1.572, 2.685, -7.162], [-6.186, 0.007, -7.158], [-0.017, 0.002, -7.158], [-6.201, -0.001, -5.277], [-3.108, -0.0, -5.293], [-4.652, 2.692, -5.285], [-0.007, -0.003, -5.276], [-1.562, 2.688, -5.28], [0.0, 1.794, -4.678], [-4.655, -0.898, -4.669], [-6.211, 1.795, -4.676], [-1.558, 4.481, -4.672], [-3.108, 1.79, -4.67], [0.0, 1.793, -2.781], [-4.659, -0.897, -2.781], [-6.212, 1.793, -2.781], [-1.553, 4.483, -2.781], [-3.106, 1.793, -2.781], [-6.212, 0.0, -2.193], [-3.106, 0.0, -2.193], [-4.659, 2.69, -2.193], [0.0, 0.0, -2.193], [-1.553, 2.69, -2.193], [-6.212, 0.0, -0.294], [-3.106, 0.0, -0.294], [-4.659, 2.69, -0.294], [0.0, 0.0, -0.294], [-1.553, 2.69, -0.294], [0.0, 1.793, 0.294], [-4.659, -0.897, 0.294], [-6.212, 1.793, 0.294], [-1.553, 4.483, 0.294], [-3.106, 1.793, 0.294], [0.0, 1.793, 2.193], [-4.659, -0.897, 2.193], [-6.212, 1.793, 2.193], [-1.553, 4.483, 2.193], [-3.106, 1.793, 2.193], [-6.212, 0.0, 2.781], [-3.106, 0.0, 2.781], [-4.659, 2.69, 2.781], [0.0, 0.0, 2.781], [-1.553, 2.69, 2.781], [-6.216, -0.0, 4.693], [-3.1, -0.002, 4.696], [-4.662, 2.69, 4.704], [-0.004, 0.002, 4.681], [-1.547, 2.695, 4.692], [-0.004, 1.784, 5.273], [-4.66, -0.885, 5.244], [-6.232, 1.794, 5.248], [-1.541, 4.485, 5.282], [-3.092, 1.794, 5.243], [-3.094, 1.796, 7.161], [0.0, 1.782, 7.179], [-6.232, 1.799, 7.167], [-4.666, -0.884, 7.184], [-1.532, 4.493, 7.201], [-4.666, 2.679, 7.591], [-6.242, 0.019, 7.735], [-3.084, 0.002, 7.75], [-1.536, 2.699, 7.766], [-7.759, -2.681, 7.852], [-3.239, 0.043, 9.618], [-6.236, 0.022, 9.631], [-1.552, 2.582, 9.636], [-7.64, 2.726, 9.766], [-4.723, -0.986, 10.007], [-3.156, 1.797, 10.15], [-7.751, -0.872, 10.33], [-6.217, 1.726, 10.458], [-1.628, 4.441, 10.907], [-4.51, 2.872, 11.762], [-1.756, 1.696, 12.613], [-7.521, 0.398, 12.815], [-4.385, 0.386, 13.1], [-6.706, 3.106, 13.607], [-3.399, 3.172, 13.792], [-1.635, -0.54, 13.964], [-6.426, 0.517, 15.068], [-1.328, 2.189, 15.487], [-4.575, 2.103, 15.616], [-0.41, 4.886, 16.14], [-3.522, -0.62, 16.396], [-6.33, -1.552, 16.494], [-3.268, 2.112, 17.761], [-6.118, 1.166, 17.862], [-1.398, 3.765, 18.146], [-5.092, -1.625, 18.72], [-0.402, 1.083, 18.882], [-3.147, 0.04, 19.157], [-0.215, 3.795, 20.362], [-2.924, 2.808, 20.531], [-6.323, 2.831, 20.911]]}, "structure_relaxed_in_r2scan": {"lattice_angstrom": [[0.0, 5.38, 0.0], [-7.765, -2.69, 0.0], [3.099, 0.681, 36.22]], "species": ["Y", "Cu", "Cu", "Cu", "Cu", "Y", "Y", "Y", "N", "N", "N", "N", "N", "Al", "Al", "Al", "Al", "Al", "N", "N", "N", "N", "N", "Al", "Al", "Al", "Al", "Al", "N", "N", "N", "N", "N", "Al", "Al", "Al", "Al", "Al", "N", "N", "N", "N", "N", "Al", "Al", "Al", "Al", "Al", "N", "N", "N", "N", "N", "Al", "Al", "Al", "Al", "Al", "N", "N", "N", "N", "N", "Al", "Al", "Al", "Al", "Al", "N", "N", "N", "N", "N", "Al", "Al", "Al", "Al", "Al", "N", "N", "N", "N", "N", "Al", "Al", "Al", "Al", "Al", "N", "N", "N", "N", "Al", "Al", "Al", "Al", "Y", "Cu", "Cu", "Cu", "Y", "Y", "Cu", "Cu", "Cu", "Y", "Cu", "Cu", "Y", "Cu", "Cu", "Y", "Cu", "Cu", "Y", "Cu", "Cu", "Y", "Cu"], "cartesian_positions_angstrom": [[-0.597, 2.065, -15.098], [-4.891, -0.526, -14.868], [-3.21, 1.136, -14.143], [-7.932, 1.684, -13.522], [-6.248, -1.723, -13.333], [-3.174, 3.794, -12.618], [-5.432, 1.047, -12.208], [-1.108, 1.079, -11.95], [-3.076, -0.063, -10.441], [-4.67, 2.648, -10.367], [-1.558, 2.637, -10.285], [-6.187, 0.078, -10.208], [-0.032, 0.072, -10.161], [-4.658, -0.93, -9.736], [-3.14, 1.748, -9.716], [-1.549, 4.431, -9.681], [-6.248, 1.87, -9.594], [-7.698, -0.821, -9.559], [-4.646, -0.908, -7.803], [-3.113, 1.77, -7.796], [-1.565, 4.47, -7.77], [-6.208, 1.814, -7.718], [-7.758, -0.872, -7.697], [-3.11, -0.012, -7.184], [-4.645, 2.693, -7.173], [-1.572, 2.685, -7.169], [-6.184, 0.009, -7.165], [-0.015, 0.003, -7.167], [-6.201, 0.0, -5.266], [-3.107, -0.0, -5.28], [-4.651, 2.694, -5.272], [-0.006, -0.003, -5.266], [-1.561, 2.688, -5.269], [0.001, 1.794, -4.687], [-4.654, -0.897, -4.676], [-6.21, 1.796, -4.685], [-1.556, 4.482, -4.68], [-3.107, 1.79, -4.677], [0.0, 1.793, -2.781], [-4.659, -0.897, -2.781], [-6.212, 1.793, -2.781], [-1.553, 4.483, -2.781], [-3.106, 1.793, -2.781], [-6.212, 0.0, -2.193], [-3.106, 0.0, -2.193], [-4.659, 2.69, -2.193], [0.0, 0.0, -2.193], [-1.553, 2.69, -2.193], [-6.212, 0.0, -0.294], [-3.106, 0.0, -0.294], [-4.659, 2.69, -0.294], [0.0, 0.0, -0.294], [-1.553, 2.69, -0.294], [0.0, 1.793, 0.294], [-4.659, -0.897, 0.294], [-6.212, 1.793, 0.294], [-1.553, 4.483, 0.294], [-3.106, 1.793, 0.294], [0.0, 1.793, 2.193], [-4.659, -0.897, 2.193], [-6.212, 1.793, 2.193], [-1.553, 4.483, 2.193], [-3.106, 1.793, 2.193], [-6.212, 0.0, 2.781], [-3.106, 0.0, 2.781], [-4.659, 2.69, 2.781], [0.0, 0.0, 2.781], [-1.553, 2.69, 2.781], [-6.216, 0.002, 4.682], [-3.103, -0.004, 4.685], [-4.663, 2.689, 4.686], [-0.003, -0.0, 4.674], [-1.548, 2.693, 4.681], [-0.003, 1.783, 5.284], [-4.664, -0.89, 5.258], [-6.226, 1.796, 5.269], [-1.542, 4.483, 5.293], [-3.098, 1.794, 5.254], [-3.102, 1.796, 7.152], [-0.001, 1.775, 7.174], [-6.22, 1.802, 7.175], [-4.673, -0.888, 7.168], [-1.537, 4.486, 7.197], [-4.658, 2.688, 7.659], [-6.244, 0.015, 7.762], [-3.098, -0.001, 7.756], [-1.541, 2.684, 7.784], [-7.758, -2.688, 7.872], [-3.254, 0.033, 9.605], [-6.266, 0.02, 9.642], [-1.562, 2.55, 9.634], [-7.648, 2.702, 9.772], [-4.75, -0.926, 10.11], [-3.135, 1.76, 10.221], [-7.766, -0.899, 10.38], [-6.292, 1.68, 10.557], [-1.664, 4.415, 10.89], [-4.536, 2.861, 11.767], [-1.719, 1.623, 12.604], [-7.555, 0.416, 12.864], [-4.374, 0.41, 13.155], [-6.701, 3.098, 13.643], [-3.359, 3.176, 13.776], [-1.62, -0.54, 13.986], [-6.399, 0.492, 15.133], [-1.322, 2.203, 15.507], [-4.556, 2.116, 15.638], [-0.41, 4.883, 16.179], [-3.521, -0.614, 16.406], [-6.327, -1.567, 16.546], [-3.213, 2.112, 17.751], [-6.053, 1.172, 17.958], [-1.369, 3.759, 18.181], [-5.074, -1.59, 18.737], [-0.413, 1.076, 18.866], [-3.159, 0.048, 19.191], [-0.189, 3.746, 20.397], [-2.91, 2.79, 20.543], [-6.303, 2.778, 20.853]]}}, {"contact_face": "(101)", "contact_strains_percent": [3.8, -2.2], "area_angstrom2": 58.5, "formula": "Al63Cu28N63Y16", "electron_barrier_eV": 2.79, "hole_barrier_eV": 2.82, "interface_energy_J_per_m2": 1.36, "rough_electron_barrier_at_the_opposite_face_eV": 2.4, "k_mesh": [6, 4, 1], "largest_force_eV_per_angstrom": 0.096, "relaxation_settled": true, "thickest_mixed_layer_angstrom": 0.0, "contact_atoms": 44, "contact_atoms_over_3.6_angstrom_from_the_semiconductors": 30, "structure_from_the_learned_potential": {"lattice_angstrom": [[0.0, 5.38, 0.0], [-10.871, -2.69, 0.0], [1.672, 3.207, 36.578]], "species": ["Cu", "Cu", "Cu", "Cu", "Cu", "Cu", "Cu", "Cu", "Y", "Y", "Y", "Y", "N", "N", "N", "N", "N", "N", "N", "Al", "Al", "Al", "Al", "Al", "Al", "Al", "N", "N", "N", "N", "N", "N", "N", "Al", "Al", "Al", "Al", "Al", "Al", "Al", "N", "N", "N", "N", "N", "N", "N", "Al", "Al", "Al", "Al", "Al", "Al", "Al", "N", "N", "N", "N", "N", "N", "N", "Al", "Al", "Al", "Al", "Al", "Al", "Al", "N", "N", "N", "N", "N", "N", "N", "Al", "Al", "Al", "Al", "Al", "Al", "Al", "N", "N", "N", "N", "N", "N", "N", "Al", "Al", "Al", "Al", "Al", "Al", "Al", "N", "N", "N", "N", "N", "N", "N", "Al", "Al", "Al", "Al", "Al", "Al", "Al", "N", "N", "N", "N", "N", "N", "N", "Al", "Al", "Al", "Al", "Al", "Al", "Al", "N", "N", "N", "N", "N", "N", "N", "Al", "Al", "Al", "Al", "Al", "Al", "Al", "Cu", "Cu", "Cu", "Cu", "Y", "Y", "Y", "Y", "Cu", "Cu", "Cu", "Cu", "Cu", "Cu", "Cu", "Cu", "Y", "Y", "Y", "Y", "Cu", "Cu", "Cu", "Cu", "Cu", "Cu", "Cu", "Cu", "Y", "Y", "Y", "Y"], "cartesian_positions_angstrom": [[-6.838, -0.402, -14.671], [-9.041, -2.125, -14.588], [-3.562, 2.072, -14.551], [-1.402, 3.537, -14.499], [-5.514, 3.302, -13.572], [-7.554, 1.643, -13.55], [-0.015, 1.692, -13.502], [-2.126, 0.423, -13.483], [-10.417, 1.562, -12.28], [-5.056, 0.822, -12.225], [-7.964, -1.169, -12.152], [-2.943, 3.449, -12.042], [-4.622, 2.585, -10.414], [-3.172, -0.115, -10.4], [-9.275, 0.065, -10.371], [-6.253, 0.01, -10.346], [-1.577, 2.705, -10.346], [-10.838, 2.648, -10.296], [-7.779, 2.83, -10.223], [-10.855, -0.895, -9.796], [-6.261, 1.84, -9.688], [-4.726, -0.979, -9.687], [-3.082, 1.676, -9.685], [-1.533, 4.489, -9.655], [-9.262, 1.836, -9.603], [-7.776, -0.801, -9.495], [-10.86, -0.888, -7.848], [-4.675, -0.922, -7.808], [-6.21, 1.796, -7.796], [-3.104, 1.76, -7.81], [-1.559, 4.484, -7.788], [-9.307, 1.799, -7.74], [-7.768, -0.866, -7.674], [-1.545, 2.676, -7.204], [-0.004, 0.02, -7.185], [-4.651, 2.671, -7.176], [-3.114, -0.023, -7.172], [-6.193, 0.014, -7.137], [-7.756, 2.691, -7.135], [-9.351, 0.011, -7.133], [-9.331, 0.002, -5.26], [-6.2, 0.004, -5.266], [-7.758, 2.688, -5.262], [-3.11, -0.008, -5.29], [-4.654, 2.686, -5.292], [-0.004, 0.006, -5.292], [-1.555, 2.684, -5.306], [-0.009, 1.792, -4.668], [-7.766, -0.892, -4.67], [-9.323, 1.798, -4.67], [-4.655, -0.902, -4.667], [-6.206, 1.795, -4.662], [-1.552, 4.478, -4.682], [-3.103, 1.788, -4.678], [0.0, 1.793, -2.781], [-7.765, -0.897, -2.781], [-9.318, 1.793, -2.781], [-4.659, -0.897, -2.781], [-6.212, 1.793, -2.781], [-1.553, 4.483, -2.781], [-3.106, 1.793, -2.781], [-9.318, 0.0, -2.193], [-6.212, 0.0, -2.193], [-7.765, 2.69, -2.193], [-3.106, 0.0, -2.193], [-4.659, 2.69, -2.193], [0.0, 0.0, -2.193], [-1.553, 2.69, -2.193], [-9.318, 0.0, -0.294], [-6.212, 0.0, -0.294], [-7.765, 2.69, -0.294], [-3.106, 0.0, -0.294], [-4.659, 2.69, -0.294], [0.0, 0.0, -0.294], [-1.553, 2.69, -0.294], [0.0, 1.793, 0.294], [-7.765, -0.897, 0.294], [-9.318, 1.793, 0.294], [-4.659, -0.897, 0.294], [-6.212, 1.793, 0.294], [-1.553, 4.483, 0.294], [-3.106, 1.793, 0.294], [0.0, 1.793, 2.193], [-7.765, -0.897, 2.193], [-9.318, 1.793, 2.193], [-4.659, -0.897, 2.193], [-6.212, 1.793, 2.193], [-1.553, 4.483, 2.193], [-3.106, 1.793, 2.193], [-9.318, 0.0, 2.781], [-6.212, 0.0, 2.781], [-7.765, 2.69, 2.781], [-3.106, 0.0, 2.781], [-4.659, 2.69, 2.781], [0.0, 0.0, 2.781], [-1.553, 2.69, 2.781], [-9.321, 0.0, 4.697], [-6.211, 0.002, 4.686], [-7.766, 2.692, 4.683], [-3.101, -0.001, 4.696], [-4.659, 2.69, 4.689], [-0.002, -0.001, 4.688], [-1.553, 2.689, 4.691], [-0.005, 1.788, 5.267], [-7.762, -0.898, 5.26], [-9.317, 1.8, 5.262], [-4.66, -0.896, 5.257], [-6.217, 1.796, 5.258], [-1.547, 4.479, 5.271], [-3.106, 1.796, 5.262], [-6.221, 1.801, 7.169], [-7.758, -0.892, 7.17], [-4.659, -0.894, 7.171], [-9.312, 1.808, 7.175], [-3.108, 1.799, 7.182], [-0.011, 1.778, 7.187], [-1.541, 4.471, 7.198], [-9.32, 0.007, 7.701], [-3.102, -0.001, 7.716], [-4.674, 2.69, 7.725], [-6.21, 0.014, 7.732], [-1.554, 2.677, 7.763], [-7.761, 2.702, 7.759], [-10.86, 2.678, 7.771], [-9.335, 0.016, 9.584], [-3.103, 0.004, 9.63], [-4.694, 2.69, 9.652], [-6.194, 0.018, 9.655], [-7.76, 2.734, 9.695], [-1.56, 2.652, 9.725], [-10.858, 2.656, 9.734], [-4.65, -0.887, 10.21], [-7.788, -0.83, 10.228], [-10.837, -0.91, 10.254], [-1.565, 4.468, 10.268], [-3.159, 1.777, 10.248], [-9.267, 1.763, 10.316], [-6.244, 1.791, 10.34], [-4.608, 2.894, 12.159], [-7.786, 0.707, 12.313], [-2.856, 4.608, 12.375], [-9.755, -0.555, 12.455], [-1.913, 2.087, 13.281], [-7.36, 3.285, 13.342], [-10.555, 2.022, 13.54], [-5.099, 0.467, 13.592], [-4.576, 3.206, 14.598], [-8.026, 0.687, 14.7], [-2.418, 4.852, 14.708], [-10.156, -0.763, 14.793], [-1.154, 3.11, 15.903], [-6.514, -0.936, 15.84], [-3.245, 1.542, 15.858], [-8.725, 2.88, 15.871], [-0.666, 0.404, 16.98], [-6.123, 1.771, 16.899], [-9.166, 0.186, 17.31], [-3.736, 4.238, 17.207], [-6.584, -0.94, 18.301], [-1.148, 3.098, 18.372], [-8.718, 2.88, 18.349], [-3.248, 1.564, 18.332], [-10.632, -1.313, 19.582], [-5.166, 2.758, 19.467], [-1.892, -0.143, 19.566], [-7.324, 1.167, 19.527], [-10.158, 1.364, 20.564], [-4.733, 0.077, 20.48], [-7.781, -1.566, 20.909], [-2.351, 2.582, 20.971]]}, "structure_relaxed_in_r2scan": {"lattice_angstrom": [[0.0, 5.38, 0.0], [-10.871, -2.69, 0.0], [1.672, 3.238, 36.589]], "species": ["Cu", "Cu", "Cu", "Cu", "Cu", "Cu", "Cu", "Cu", "Y", "Y", "Y", "Y", "N", "N", "N", "N", "N", "N", "N", "Al", "Al", "Al", "Al", "Al", "Al", "Al", "N", "N", "N", "N", "N", "N", "N", "Al", "Al", "Al", "Al", "Al", "Al", "Al", "N", "N", "N", "N", "N", "N", "N", "Al", "Al", "Al", "Al", "Al", "Al", "Al", "N", "N", "N", "N", "N", "N", "N", "Al", "Al", "Al", "Al", "Al", "Al", "Al", "N", "N", "N", "N", "N", "N", "N", "Al", "Al", "Al", "Al", "Al", "Al", "Al", "N", "N", "N", "N", "N", "N", "N", "Al", "Al", "Al", "Al", "Al", "Al", "Al", "N", "N", "N", "N", "N", "N", "N", "Al", "Al", "Al", "Al", "Al", "Al", "Al", "N", "N", "N", "N", "N", "N", "N", "Al", "Al", "Al", "Al", "Al", "Al", "Al", "N", "N", "N", "N", "N", "N", "N", "Al", "Al", "Al", "Al", "Al", "Al", "Al", "Cu", "Cu", "Cu", "Cu", "Y", "Y", "Y", "Y", "Cu", "Cu", "Cu", "Cu", "Cu", "Cu", "Cu", "Cu", "Y", "Y", "Y", "Y", "Cu", "Cu", "Cu", "Cu", "Cu", "Cu", "Cu", "Cu", "Y", "Y", "Y", "Y"], "cartesian_positions_angstrom": [[-6.85, -0.395, -14.644], [-9.068, -2.111, -14.575], [-3.59, 2.056, -14.541], [-1.399, 3.539, -14.502], [-5.5, 3.331, -13.549], [-7.615, 1.64, -13.523], [-0.024, 1.719, -13.48], [-2.149, 0.432, -13.461], [-10.432, 1.619, -12.314], [-5.099, 0.821, -12.276], [-7.991, -1.162, -12.15], [-2.935, 3.442, -12.063], [-4.62, 2.601, -10.368], [-3.161, -0.101, -10.354], [-9.275, 0.056, -10.328], [-6.25, 0.013, -10.31], [-1.579, 2.702, -10.303], [-10.84, 2.652, -10.266], [-7.774, 2.824, -10.175], [-10.856, -0.893, -9.801], [-6.253, 1.839, -9.695], [-4.714, -0.964, -9.691], [-3.091, 1.686, -9.684], [-1.537, 4.489, -9.659], [-9.264, 1.833, -9.613], [-7.77, -0.806, -9.495], [-10.862, -0.89, -7.822], [-4.675, -0.918, -7.783], [-6.208, 1.795, -7.775], [-3.105, 1.764, -7.786], [-1.558, 4.484, -7.767], [-9.31, 1.798, -7.725], [-7.767, -0.864, -7.658], [-1.544, 2.677, -7.211], [-0.002, 0.019, -7.194], [-4.653, 2.674, -7.183], [-3.114, -0.021, -7.181], [-6.194, 0.016, -7.145], [-7.756, 2.691, -7.154], [-9.35, 0.011, -7.144], [-9.331, 0.002, -5.253], [-6.2, 0.005, -5.257], [-7.758, 2.688, -5.259], [-3.11, -0.005, -5.281], [-4.653, 2.687, -5.281], [-0.004, 0.006, -5.283], [-1.554, 2.687, -5.295], [-0.009, 1.792, -4.676], [-7.766, -0.893, -4.681], [-9.322, 1.799, -4.68], [-4.654, -0.901, -4.675], [-6.206, 1.797, -4.672], [-1.552, 4.48, -4.69], [-3.102, 1.79, -4.686], [0.0, 1.793, -2.781], [-7.765, -0.897, -2.781], [-9.318, 1.793, -2.781], [-4.659, -0.897, -2.781], [-6.212, 1.793, -2.781], [-1.553, 4.483, -2.781], [-3.106, 1.793, -2.781], [-9.318, 0.0, -2.193], [-6.212, 0.0, -2.193], [-7.765, 2.69, -2.193], [-3.106, 0.0, -2.193], [-4.659, 2.69, -2.193], [0.0, 0.0, -2.193], [-1.553, 2.69, -2.193], [-9.318, 0.0, -0.294], [-6.212, 0.0, -0.294], [-7.765, 2.69, -0.294], [-3.106, 0.0, -0.294], [-4.659, 2.69, -0.294], [0.0, 0.0, -0.294], [-1.553, 2.69, -0.294], [0.0, 1.793, 0.294], [-7.765, -0.897, 0.294], [-9.318, 1.793, 0.294], [-4.659, -0.897, 0.294], [-6.212, 1.793, 0.294], [-1.553, 4.483, 0.294], [-3.106, 1.793, 0.294], [0.0, 1.793, 2.193], [-7.765, -0.897, 2.193], [-9.318, 1.793, 2.193], [-4.659, -0.897, 2.193], [-6.212, 1.793, 2.193], [-1.553, 4.483, 2.193], [-3.106, 1.793, 2.193], [-9.318, 0.0, 2.781], [-6.212, 0.0, 2.781], [-7.765, 2.69, 2.781], [-3.106, 0.0, 2.781], [-4.659, 2.69, 2.781], [0.0, 0.0, 2.781], [-1.553, 2.69, 2.781], [-9.32, -0.0, 4.689], [-6.211, -0.0, 4.676], [-7.766, 2.692, 4.675], [-3.1, -0.004, 4.685], [-4.659, 2.688, 4.678], [-0.001, -0.003, 4.681], [-1.55, 2.687, 4.681], [-0.003, 1.785, 5.277], [-7.761, -0.898, 5.271], [-9.316, 1.799, 5.272], [-4.66, -0.897, 5.265], [-6.217, 1.794, 5.264], [-1.546, 4.476, 5.279], [-3.105, 1.793, 5.266], [-6.221, 1.797, 7.158], [-7.757, -0.894, 7.168], [-4.66, -0.897, 7.161], [-9.312, 1.803, 7.171], [-3.11, 1.791, 7.164], [-0.006, 1.776, 7.183], [-1.542, 4.466, 7.189], [-9.316, 0.004, 7.736], [-3.104, -0.005, 7.743], [-4.671, 2.686, 7.746], [-6.207, 0.012, 7.763], [-1.56, 2.668, 7.781], [-7.759, 2.698, 7.784], [-10.86, 2.674, 7.797], [-9.322, 0.017, 9.611], [-3.102, -0.003, 9.633], [-4.684, 2.688, 9.638], [-6.196, 0.027, 9.665], [-7.762, 2.722, 9.697], [-1.569, 2.647, 9.708], [-10.862, 2.665, 9.73], [-4.651, -0.893, 10.246], [-7.778, -0.844, 10.281], [-10.845, -0.899, 10.263], [-1.564, 4.455, 10.282], [-3.167, 1.771, 10.307], [-9.279, 1.775, 10.357], [-6.229, 1.804, 10.361], [-4.601, 2.945, 12.231], [-7.841, 0.718, 12.342], [-2.813, 4.702, 12.389], [-9.808, -0.578, 12.475], [-1.961, 2.139, 13.346], [-7.38, 3.289, 13.374], [-10.57, 2.041, 13.572], [-5.138, 0.466, 13.572], [-4.602, 3.215, 14.667], [-8.013, 0.685, 14.743], [-2.442, 4.863, 14.752], [-10.15, -0.754, 14.828], [-1.131, 3.13, 15.93], [-6.51, -0.939, 15.87], [-3.264, 1.54, 15.885], [-8.72, 2.88, 15.905], [-0.66, 0.414, 17.018], [-6.107, 1.758, 16.922], [-9.154, 0.189, 17.34], [-3.713, 4.23, 17.262], [-6.563, -0.933, 18.313], [-1.122, 3.105, 18.382], [-8.726, 2.875, 18.366], [-3.268, 1.548, 18.343], [-10.615, -1.286, 19.607], [-5.155, 2.787, 19.5], [-1.908, -0.133, 19.593], [-7.346, 1.174, 19.551], [-10.179, 1.392, 20.6], [-4.748, 0.104, 20.535], [-7.789, -1.536, 20.907], [-2.358, 2.593, 20.961]]}}, {"contact_face": "(001)", "contact_strains_percent": [3.8, -3.7], "area_angstrom2": 58.5, "formula": "Al63Cu28N63Y16", "electron_barrier_eV": 2.72, "hole_barrier_eV": 2.88, "interface_energy_J_per_m2": 1.31, "rough_electron_barrier_at_the_opposite_face_eV": 2.39, "k_mesh": [4, 4, 1], "largest_force_eV_per_angstrom": 0.114, "relaxation_settled": true, "thickest_mixed_layer_angstrom": 0.0, "contact_atoms": 44, "contact_atoms_over_3.6_angstrom_from_the_semiconductors": 31, "structure_from_the_learned_potential": {"lattice_angstrom": [[-1.553, 8.069, 0.0], [-6.212, -5.38, 0.0], [0.789, 0.554, 36.746]], "species": ["Cu", "Cu", "Cu", "Cu", "Cu", "Cu", "Cu", "Cu", "Y", "Y", "Y", "Y", "N", "N", "N", "N", "N", "N", "N", "Al", "Al", "Al", "Al", "Al", "Al", "Al", "N", "N", "N", "N", "N", "N", "N", "Al", "Al", "Al", "Al", "Al", "Al", "Al", "N", "N", "N", "N", "N", "N", "N", "Al", "Al", "Al", "Al", "Al", "Al", "Al", "N", "N", "N", "N", "N", "N", "N", "Al", "Al", "Al", "Al", "Al", "Al", "Al", "N", "N", "N", "N", "N", "N", "N", "Al", "Al", "Al", "Al", "Al", "Al", "Al", "N", "N", "N", "N", "N", "N", "N", "Al", "Al", "Al", "Al", "Al", "Al", "Al", "N", "N", "N", "N", "N", "N", "N", "Al", "Al", "Al", "Al", "Al", "Al", "Al", "N", "N", "N", "N", "N", "N", "N", "Al", "Al", "Al", "Al", "Al", "Al", "Al", "N", "N", "N", "N", "N", "N", "N", "Al", "Al", "Al", "Al", "Al", "Al", "Al", "Cu", "Cu", "Cu", "Cu", "Y", "Y", "Y", "Y", "Cu", "Cu", "Cu", "Cu", "Cu", "Cu", "Cu", "Cu", "Y", "Y", "Y", "Y", "Cu", "Cu", "Cu", "Cu", "Cu", "Cu", "Cu", "Cu", "Y", "Y", "Y", "Y"], "cartesian_positions_angstrom": [[-5.148, 2.615, -14.72], [-2.593, -0.337, -14.696], [-1.99, 5.229, -14.681], [-5.604, -3.121, -14.693], [-3.776, 4.166, -13.566], [-6.638, 1.197, -13.562], [-1.038, 1.044, -13.553], [-3.935, -1.921, -13.526], [-3.941, 1.067, -12.311], [-2.937, 6.618, -12.212], [-6.773, -1.59, -12.191], [-6.256, 3.644, -12.06], [-4.68, 2.649, -10.438], [-4.698, -2.777, -10.379], [-6.205, -0.1, -10.37], [-1.554, 8.048, -10.352], [-3.075, 0.032, -10.36], [-1.55, 2.767, -10.293], [-3.091, 5.472, -10.215], [-4.626, -0.958, -9.744], [-6.223, 1.698, -9.725], [-4.619, 4.488, -9.714], [-3.076, 1.852, -9.658], [-6.271, -3.599, -9.65], [-1.582, 4.528, -9.585], [-1.557, -0.815, -9.539], [-4.645, -0.91, -7.83], [-6.211, 1.774, -7.823], [-4.659, 4.472, -7.816], [-3.109, 1.802, -7.787], [-6.221, -3.597, -7.776], [-1.554, 4.49, -7.73], [-1.555, -0.872, -7.706], [-4.656, -2.695, -7.191], [-4.671, 2.687, -7.184], [-6.192, -0.009, -7.174], [-3.128, 0.01, -7.154], [-3.12, 5.379, -7.153], [-1.553, 2.688, -7.151], [-7.742, 2.687, -7.148], [-4.658, -2.691, -5.297], [-6.204, -0.002, -5.286], [-3.115, 0.004, -5.276], [-4.662, 2.69, -5.294], [0.01, -0.002, -5.272], [-1.554, 2.686, -5.273], [-3.113, 5.377, -5.274], [-6.209, -3.587, -4.672], [-1.553, 4.484, -4.676], [-4.66, -0.901, -4.671], [-6.207, 1.789, -4.67], [-1.554, -0.895, -4.675], [-3.11, 1.795, -4.671], [-4.663, 4.481, -4.673], [-6.212, -3.586, -2.781], [-1.553, 4.483, -2.781], [-4.659, -0.897, -2.781], [-6.212, 1.793, -2.781], [-1.553, -0.897, -2.781], [-3.106, 1.793, -2.781], [-4.659, 4.483, -2.781], [-4.659, -2.69, -2.193], [-6.212, 0.0, -2.193], [-3.106, 0.0, -2.193], [-4.659, 2.69, -2.193], [0.0, 0.0, -2.193], [-1.553, 2.69, -2.193], [-3.106, 5.38, -2.193], [-4.659, -2.69, -0.294], [-6.212, 0.0, -0.294], [-3.106, 0.0, -0.294], [-4.659, 2.69, -0.294], [0.0, 0.0, -0.294], [-1.553, 2.69, -0.294], [-3.106, 5.38, -0.294], [-6.212, -3.586, 0.294], [-1.553, 4.483, 0.294], [-4.659, -0.897, 0.294], [-6.212, 1.793, 0.294], [-1.553, -0.897, 0.294], [-3.106, 1.793, 0.294], [-4.659, 4.483, 0.294], [-6.212, -3.586, 2.193], [-1.553, 4.483, 2.193], [-4.659, -0.897, 2.193], [-6.212, 1.793, 2.193], [-1.553, -0.897, 2.193], [-3.106, 1.793, 2.193], [-4.659, 4.483, 2.193], [-4.659, -2.69, 2.781], [-6.212, 0.0, 2.781], [-3.106, 0.0, 2.781], [-4.659, 2.69, 2.781], [0.0, 0.0, 2.781], [-1.553, 2.69, 2.781], [-3.106, 5.38, 2.781], [-4.659, -2.693, 4.69], [-6.214, 0.0, 4.691], [-3.102, -0.001, 4.691], [-4.659, 2.691, 4.689], [-0.001, -0.0, 4.687], [-1.553, 2.692, 4.688], [-3.108, 5.383, 4.689], [-6.215, -3.589, 5.26], [-1.561, 4.485, 5.263], [-4.658, -0.898, 5.252], [-6.214, 1.797, 5.259], [-1.547, -0.897, 5.271], [-3.105, 1.794, 5.258], [-4.656, 4.484, 5.264], [-4.657, -0.9, 7.162], [-3.103, 1.794, 7.17], [-6.213, 1.798, 7.174], [-6.216, -3.588, 7.173], [-1.569, 4.49, 7.182], [-4.655, 4.484, 7.188], [-1.539, -0.894, 7.2], [-6.214, -0.001, 7.71], [-4.665, -2.692, 7.722], [-3.106, 0.0, 7.722], [-4.656, 2.683, 7.73], [-1.553, 2.695, 7.736], [-7.749, 2.701, 7.767], [-3.115, 5.387, 7.771], [-6.208, -0.026, 9.614], [-3.113, -0.002, 9.64], [-4.669, -2.705, 9.639], [-4.657, 2.658, 9.655], [-1.562, 2.711, 9.653], [-7.722, 2.712, 9.718], [-3.144, 5.401, 9.75], [-4.66, -0.909, 10.218], [-3.081, 1.786, 10.248], [-4.71, 4.439, 10.262], [-1.562, 4.49, 10.262], [-1.536, -0.839, 10.27], [-6.183, 1.733, 10.28], [-6.244, -3.546, 10.318], [-5.068, -2.317, 12.311], [-4.135, 2.77, 12.323], [-7.001, 0.219, 12.352], [-2.213, 0.566, 12.364], [-3.687, 5.677, 13.15], [-7.07, 2.966, 13.187], [-1.464, 3.016, 13.582], [-4.612, 0.246, 13.774], [-4.507, 3.312, 14.672], [-4.695, -2.716, 14.688], [-1.712, 0.05, 14.706], [-1.281, 5.887, 14.727], [-6.337, -3.979, 15.927], [-3.215, -1.325, 15.962], [-2.888, 4.573, 15.936], [-5.977, 1.903, 15.953], [-6.162, -1.079, 16.879], [-3.045, 1.663, 16.843], [-2.267, 7.024, 17.425], [-5.386, 4.32, 17.456], [-0.545, 1.884, 18.356], [-3.662, -0.789, 18.353], [-5.543, 1.381, 18.356], [-2.45, 4.083, 18.356], [-7.102, 0.049, 19.63], [-3.995, 2.725, 19.627], [-2.115, 0.573, 19.623], [-5.203, -2.163, 19.643], [-6.956, 2.97, 20.609], [-3.804, 5.702, 20.553], [-1.514, 3.023, 21.131], [-4.593, 0.259, 21.111]]}, "structure_relaxed_in_r2scan": {"lattice_angstrom": [[-1.553, 8.069, 0.0], [-6.212, -5.38, 0.0], [0.779, 0.563, 36.76]], "species": ["Cu", "Cu", "Cu", "Cu", "Cu", "Cu", "Cu", "Cu", "Y", "Y", "Y", "Y", "N", "N", "N", "N", "N", "N", "N", "Al", "Al", "Al", "Al", "Al", "Al", "Al", "N", "N", "N", "N", "N", "N", "N", "Al", "Al", "Al", "Al", "Al", "Al", "Al", "N", "N", "N", "N", "N", "N", "N", "Al", "Al", "Al", "Al", "Al", "Al", "Al", "N", "N", "N", "N", "N", "N", "N", "Al", "Al", "Al", "Al", "Al", "Al", "Al", "N", "N", "N", "N", "N", "N", "N", "Al", "Al", "Al", "Al", "Al", "Al", "Al", "N", "N", "N", "N", "N", "N", "N", "Al", "Al", "Al", "Al", "Al", "Al", "Al", "N", "N", "N", "N", "N", "N", "N", "Al", "Al", "Al", "Al", "Al", "Al", "Al", "N", "N", "N", "N", "N", "N", "N", "Al", "Al", "Al", "Al", "Al", "Al", "Al", "N", "N", "N", "N", "N", "N", "N", "Al", "Al", "Al", "Al", "Al", "Al", "Al", "Cu", "Cu", "Cu", "Cu", "Y", "Y", "Y", "Y", "Cu", "Cu", "Cu", "Cu", "Cu", "Cu", "Cu", "Cu", "Y", "Y", "Y", "Y", "Cu", "Cu", "Cu", "Cu", "Cu", "Cu", "Cu", "Cu", "Y", "Y", "Y", "Y"], "cartesian_positions_angstrom": [[-5.159, 2.648, -14.707], [-2.538, -0.375, -14.681], [-1.994, 5.244, -14.657], [-5.553, -3.163, -14.672], [-3.737, 4.136, -13.538], [-6.626, 1.208, -13.562], [-1.014, 1.038, -13.537], [-3.919, -1.914, -13.508], [-3.901, 1.066, -12.356], [-2.913, 6.623, -12.2], [-6.794, -1.596, -12.232], [-6.23, 3.656, -12.054], [-4.677, 2.652, -10.39], [-4.693, -2.765, -10.322], [-6.212, -0.088, -10.324], [-1.555, 8.053, -10.302], [-3.078, 0.03, -10.33], [-1.548, 2.763, -10.255], [-3.092, 5.472, -10.172], [-4.634, -0.946, -9.748], [-6.22, 1.704, -9.719], [-4.618, 4.49, -9.708], [-3.074, 1.846, -9.671], [-6.265, -3.591, -9.649], [-1.579, 4.525, -9.592], [-1.559, -0.815, -9.536], [-4.643, -0.91, -7.804], [-6.21, 1.776, -7.793], [-4.659, 4.473, -7.791], [-3.112, 1.802, -7.774], [-6.22, -3.594, -7.751], [-1.554, 4.493, -7.713], [-1.558, -0.87, -7.687], [-4.656, -2.694, -7.196], [-4.669, 2.688, -7.189], [-6.192, -0.01, -7.182], [-3.128, 0.014, -7.161], [-3.118, 5.381, -7.164], [-1.556, 2.691, -7.163], [-7.743, 2.689, -7.155], [-4.658, -2.689, -5.285], [-6.204, -0.001, -5.277], [-3.115, 0.007, -5.266], [-4.662, 2.691, -5.284], [0.01, -0.002, -5.262], [-1.555, 2.686, -5.267], [-3.114, 5.38, -5.266], [-6.209, -3.586, -4.68], [-1.553, 4.484, -4.685], [-4.66, -0.9, -4.677], [-6.206, 1.789, -4.676], [-1.555, -0.893, -4.683], [-3.11, 1.798, -4.677], [-4.663, 4.482, -4.68], [-6.212, -3.586, -2.781], [-1.553, 4.483, -2.781], [-4.659, -0.897, -2.781], [-6.212, 1.793, -2.781], [-1.553, -0.897, -2.781], [-3.106, 1.793, -2.781], [-4.659, 4.483, -2.781], [-4.659, -2.69, -2.193], [-6.212, 0.0, -2.193], [-3.106, 0.0, -2.193], [-4.659, 2.69, -2.193], [0.0, 0.0, -2.193], [-1.553, 2.69, -2.193], [-3.106, 5.38, -2.193], [-4.659, -2.69, -0.294], [-6.212, 0.0, -0.294], [-3.106, 0.0, -0.294], [-4.659, 2.69, -0.294], [0.0, 0.0, -0.294], [-1.553, 2.69, -0.294], [-3.106, 5.38, -0.294], [-6.212, -3.586, 0.294], [-1.553, 4.483, 0.294], [-4.659, -0.897, 0.294], [-6.212, 1.793, 0.294], [-1.553, -0.897, 0.294], [-3.106, 1.793, 0.294], [-4.659, 4.483, 0.294], [-6.212, -3.586, 2.193], [-1.553, 4.483, 2.193], [-4.659, -0.897, 2.193], [-6.212, 1.793, 2.193], [-1.553, -0.897, 2.193], [-3.106, 1.793, 2.193], [-4.659, 4.483, 2.193], [-4.659, -2.69, 2.781], [-6.212, 0.0, 2.781], [-3.106, 0.0, 2.781], [-4.659, 2.69, 2.781], [0.0, 0.0, 2.781], [-1.553, 2.69, 2.781], [-3.106, 5.38, 2.781], [-4.66, -2.692, 4.681], [-6.215, 0.0, 4.682], [-3.104, -0.001, 4.682], [-4.659, 2.691, 4.681], [-0.002, 0.001, 4.679], [-1.553, 2.694, 4.68], [-3.108, 5.383, 4.682], [-6.215, -3.587, 5.27], [-1.559, 4.486, 5.275], [-4.66, -0.897, 5.264], [-6.215, 1.796, 5.268], [-1.549, -0.896, 5.278], [-3.104, 1.795, 5.265], [-4.658, 4.485, 5.272], [-4.662, -0.899, 7.159], [-3.103, 1.795, 7.16], [-6.214, 1.796, 7.165], [-6.218, -3.587, 7.168], [-1.567, 4.49, 7.178], [-4.662, 4.484, 7.176], [-1.545, -0.894, 7.187], [-6.215, -0.0, 7.752], [-4.668, -2.691, 7.757], [-3.11, 0.003, 7.748], [-4.657, 2.682, 7.751], [-1.554, 2.693, 7.765], [-7.752, 2.698, 7.784], [-3.119, 5.385, 7.786], [-6.209, -0.022, 9.64], [-3.117, -0.004, 9.64], [-4.671, -2.703, 9.653], [-4.658, 2.659, 9.648], [-1.558, 2.696, 9.661], [-7.735, 2.694, 9.705], [-3.142, 5.387, 9.719], [-4.656, -0.908, 10.284], [-3.087, 1.78, 10.28], [-4.705, 4.438, 10.286], [-1.57, 4.476, 10.303], [-1.546, -0.863, 10.285], [-6.186, 1.74, 10.316], [-6.239, -3.565, 10.349], [-5.053, -2.325, 12.345], [-4.152, 2.79, 12.342], [-7.035, 0.215, 12.381], [-2.132, 0.529, 12.373], [-3.711, 5.668, 13.207], [-7.025, 2.973, 13.259], [-1.467, 3.008, 13.588], [-4.585, 0.256, 13.742], [-4.454, 3.26, 14.723], [-4.722, -2.674, 14.742], [-1.702, 0.055, 14.745], [-1.284, 5.886, 14.766], [-6.352, -3.947, 15.962], [-3.235, -1.291, 15.991], [-2.858, 4.54, 15.967], [-5.946, 1.865, 15.981], [-6.156, -1.068, 16.908], [-3.041, 1.653, 16.87], [-2.265, 7.025, 17.422], [-5.372, 4.322, 17.46], [-0.551, 1.9, 18.392], [-3.664, -0.787, 18.391], [-5.531, 1.368, 18.388], [-2.435, 4.068, 18.396], [-7.104, 0.062, 19.65], [-3.996, 2.72, 19.651], [-2.105, 0.563, 19.638], [-5.183, -2.181, 19.665], [-6.946, 2.964, 20.601], [-3.788, 5.706, 20.545], [-1.511, 3.023, 21.144], [-4.581, 0.244, 21.14]]}}], "notes_on_the_results": {"notes": ["the search could add or remove atoms at the chemical potentials given, as if from a reservoir, and the interface energy includes what that gained; had the two crystals been their only source, with pure elements left over, the same cells would give 1.48 J/m², or less if those elements reacted in turn"]}, "run_times": ["structure search with the learned potential PET-MAD, 7 runs (119 to 194 atoms): 582 to 1,049 s each on 16 vCPUs (AMD EPYC).", "r²SCAN relaxation in our DFT code, 4 runs (119 to 170 atoms): 194 to 327 s each on 16 vCPUs (AMD EPYC, Intel Xeon).", "r²SCAN single point in our DFT code (169 atoms): 1,081 s on 16 vCPUs (AMD EPYC).", "r²SCAN single point in our DFT code, 3 runs (119 to 170 atoms): 159 to 324 s each on 16 vCPUs (AMD EPYC, Intel Xeon)."]}